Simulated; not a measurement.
{"material": "amorphous SiO₂/largely crystalline HfO₂ with an oxide layer of 50% Hg and 50% Sc", "family": "dipole layers between amorphous silica and largely crystalline hafnia", "design": {"dopant": "Sc", "codopant": "Hg", "share": 50}, "added_cations_1e14_per_cm2": {"Hg": 3.63, "Sc": 3.63}, "method": "Learned potentials made this structure. NEP89 quenched the two films, and PET-MAD relaxed them, and then, with every mass set to 25 u, melted the middle of the stack at 5000 K, held it at 3200 K for 4.5 ps, cooled it to 1400 K in 9 ps and then to 100 K, and relaxed it. r²SCAN at 500 eV (PAW, Γ point, dipole correction) then relaxed it for up to 12 steps, towards 0.12 eV/Å. Atoms tagged 0 stayed where the potentials put them, and those tagged 2 moved as one body. The undoped stacks' and crystalline oxides' values were calculated beforehand in the DFT code, with the same PAW files. A threshold shift is the vacuum step of a blank, which is the same stack with a layer of HfO₂, less this stack's.", "check_against_measurements": "This method missed its check: for six elements, differences between mean shifts were 0.32 V off, where 0.25 was allowed and predicting no change gives 0.44. That supports a large change's direction, and not its size. The other quantities are unchecked. No measured shift was compared for Hg. Measured with Sc alone, in other stacks: −0.05 V for a whole film of its oxide, with fixed charge taken out (Adachi et al., ECS Transactions 11(4), 157, 2007).", "limits": "There is no silicon channel, gate metal or fixed charge, and the layer was put at the interface by hand. The potentials have no explicit long-range electrostatics. PET-MAD's energies favour large dipoles more than r²SCAN's do, so it probably exaggerates differences between layers. The slab's free faces can set its gap. The melt's height is fixed by an assumed volume for each oxide, which the added thickness mostly repeats.", "note": "This is one small glass. Its step scatters from glass to glass by 0.6 to 1.2 V, depending on the layer, so only the mean of many is a prediction. A state's shares are as the DFT code divides it among the atoms, and another division would give other shares.", "zero_of_the_shifts": "The blank only adds HfO₂ to HfO₂, which should shift nothing, yet its vacuum step lies 0.26 ± 0.05 V from that of the stack with no layer, for an unknown cause. So the zero of these shifts is unsure by about that much, and those from the blank were mostly more negative than the measured ones.", "r2SCAN": {"vacuum_step_hafnia_less_silica_eV": 0.276, "slab_gap_eV": 1.919, "highest_filled_state_shares": {"O": 0.93, "Si": 0.0, "Hf": 0.06, "Hg": 0.0, "Sc": 0.0}, "lowest_empty_state_shares": {"O": 0.5, "Si": 0.02, "Hf": 0.03, "Hg": 0.44, "Sc": 0.01}, "threshold_shift_V": -2.13, "largest_force_left_eV_per_angstrom": 0.272, "dopants": {"Hg": {"effective_coordination_number": 2.61, "oxygen_bond_angstrom": 2.104, "share_of_its_oxygens_on_Si": 0.33, "share_of_its_oxygens_on_Hf": 0.67}, "Sc": {"effective_coordination_number": 5.19, "oxygen_bond_angstrom": 2.099, "share_of_its_oxygens_on_Si": 0.33, "share_of_its_oxygens_on_Hf": 0.67}}, "Si_O_Si_bridges": 43, "oxygens_on_one_Si": 9, "O_O_bonds": 0}, "structure_from_the_learned_potentials": {"cell_angstrom": [10.5, 10.5, 29.0], "elements": "O O O O O O O O O O Si O O Si O Si O Si Si Si O O Si O Si Si O O O O O O O O O Si Si Si Si O O O O Si Si Si Si O O O O O O Si O Si Si Si O Si Si O O O Si O O O O O O O Hf O O Hf O O O Hf Hf O Hf O Hf Hf Hf Hf O Hf O O Hf O O O Hf Hf Hf O O O O O O O O O O O O Hf Hf O Hf Hf O O O Hf O O Hf O O O O O Hf O O O O O O Hf O O Hf O O O O Hf O O Hg Sc Hg Sc O O Sc O Sc O O O Hg O O Hg", "tags": "000000101001100110010111001110000001011111110011010100101011101010111111111211222211112211212122112222211112221211221211111121212122122122112222111111111111111111", "positions_angstrom": [[5.554, 1.892, 6.341], [6.562, 4.452, 5.833], [10.26, 9.547, 7.779], [0.335, 1.472, 8.897], [4.855, 10.169, 7.706], [3.696, 0.195, 5.365], [9.258, 4.302, 12.099], [0.95, 10.071, 5.452], [9.031, 7.116, 12.691], [6.982, 8.707, 7.807], [5.445, 3.518, 6.635], [3.331, 8.438, 13.52], [5.356, 1.505, 10.291], [2.313, 3.588, 6.269], [0.058, 5.784, 8.044], [3.409, 7.513, 9.666], [3.719, 6.172, 10.707], [0.138, 5.9, 6.43], [1.889, 1.726, 8.501], [4.188, 8.681, 12.211], [4.656, 7.613, 8.611], [2.031, 7.266, 8.909], [1.784, 8.343, 14.094], [7.844, 3.714, 9.908], [2.177, 0.62, 5.825], [10.296, 10.442, 9.107], [6.981, 2.911, 12.39], [0.973, 8.113, 12.675], [9.17, 1.786, 11.403], [8.821, 9.131, 5.748], [3.919, 3.954, 6.178], [5.776, 3.847, 8.225], [0.394, 7.495, 6.08], [2.238, 0.575, 7.434], [6.264, 9.827, 5.565], [5.776, 0.166, 11.105], [7.304, 8.705, 6.193], [3.993, 2.281, 10.615], [0.693, 6.425, 9.392], [3.595, 3.446, 14.549], [8.755, 10.46, 9.618], [6.248, 5.751, 10.153], [3.336, 8.647, 10.792], [2.716, 4.81, 10.898], [7.601, 5.665, 6.275], [6.919, 4.729, 9.029], [8.653, 0.259, 11.206], [4.744, 10.194, 12.25], [7.612, 5.646, 7.898], [1.343, 5.155, 10.174], [9.173, 5.46, 5.829], [1.721, 7.094, 15.08], [2.057, 3.175, 7.816], [10.387, 9.056, 6.236], [0.819, 9.914, 10.26], [5.102, 0.3, 6.221], [5.382, 6.048, 11.483], [5.566, 8.991, 8.571], [2.382, 4.386, 12.389], [10.052, 8.02, 11.89], [8.264, 3.229, 11.474], [7.103, 7.134, 5.738], [5.394, 7.583, 12.022], [1.957, 2.213, 5.403], [2.828, 3.036, 13.235], [1.336, 4.87, 5.919], [5.878, 9.464, 10.038], [8.209, 6.562, 15.259], [3.745, 3.807, 10.154], [10.291, 7.333, 10.376], [2.792, 1.517, 9.828], [7.184, 0.233, 11.798], [1.39, 2.981, 18.232], [7.062, 10.241, 14.502], [8.753, 6.995, 19.866], [1.276, 7.233, 22.103], [0.17, 4.996, 15.024], [8.288, 0.701, 16.824], [8.276, 5.867, 23.578], [10.026, 4.568, 23.207], [4.778, 1.984, 22.106], [4.778, 5.864, 23.575], [9.624, 5.051, 19.552], [7.868, 1.722, 19.918], [6.391, 3.268, 19.295], [10.122, 8.337, 19.258], [6.524, 9.816, 23.205], [6.529, 4.571, 23.206], [6.019, 1.172, 18.187], [6.589, 0.001, 19.673], [6.524, 8.344, 21.813], [7.852, 4.404, 19.939], [1.275, 1.982, 22.107], [4.612, 4.377, 18.748], [1.275, 8.673, 23.628], [8.274, 0.615, 23.582], [4.211, 8.388, 18.238], [9.301, 1.095, 18.469], [10.024, 9.818, 23.206], [3.027, 3.094, 21.821], [10.026, 3.094, 21.819], [8.273, 8.674, 23.625], [4.779, 3.424, 23.632], [9.663, 5.493, 17.567], [4.526, 7.12, 19.856], [2.825, 9.808, 17.964], [0.528, 1.458, 16.99], [4.772, 0.615, 23.577], [10.026, 8.344, 21.816], [3.026, 8.345, 21.815], [3.241, 2.082, 17.781], [8.275, 7.232, 22.1], [3.184, 5.655, 19.397], [2.915, 6.815, 17.764], [4.775, 7.232, 22.101], [3.027, 4.568, 23.208], [1.685, 1.858, 19.918], [1.277, 5.863, 23.576], [1.333, 4.699, 19.42], [7.518, 4.977, 16.342], [9.921, 3.019, 18.759], [4.856, 1.957, 20.111], [0.985, 6.088, 16.61], [1.571, 2.01, 13.364], [8.277, 3.425, 23.632], [4.706, 9.728, 19.721], [10.023, 5.815, 21.62], [5.548, 2.094, 15.517], [8.276, 1.981, 22.107], [5.619, 4.876, 15.813], [1.275, 3.422, 23.635], [3.018, 0.566, 21.621], [7.897, 4.009, 14.706], [3.026, 5.817, 21.621], [10.022, 0.566, 21.622], [3.339, 0.831, 19.364], [4.776, 8.672, 23.629], [6.523, 0.566, 21.621], [6.346, 0.48, 16.328], [5.597, 9.159, 17.041], [1.273, 0.614, 23.58], [6.528, 5.816, 21.618], [6.529, 3.095, 21.818], [3.024, 9.819, 23.206], [0.231, 10.232, 18.781], [5.306, 5.013, 12.635], [7.677, 8.383, 14.77], [4.173, 3.569, 16.545], [1.214, 0.649, 11.872], [9.197, 5.397, 13.723], [3.857, 2.252, 12.216], [9.433, 9.568, 11.992], [1.117, 9.907, 16.894], [1.326, 9.662, 14.891], [5.938, 3.565, 14.006], [1.186, 7.361, 20.023], [7.202, 3.47, 17.563], [2.156, 4.366, 16.894], [8.844, 1.117, 14.351], [0.272, 8.013, 17.364], [8.292, 9.672, 19.22], [0.111, 2.847, 15.183]]}, "structure_after_r2SCAN": {"cell_angstrom": [10.5, 10.5, 29.0], "elements": "O O O O O O O O O O Si O O Si O Si O Si Si Si O O Si O Si Si O O O O O O O O O Si Si Si Si O O O O Si Si Si Si O O O O O O Si O Si Si Si O Si Si O O O Si O O O O O O O Hf O O Hf O O O Hf Hf O Hf O Hf Hf Hf Hf O Hf O O Hf O O O Hf Hf Hf O O O O O O O O O O O O Hf Hf O Hf Hf O O O Hf O O Hf O O O O O Hf O O O O O O Hf O O Hf O O O O Hf O O Hg Sc Hg Sc O O Sc O Sc O O O Hg O O Hg", "tags": "000000101001100110010111001110000001011111110011010100101011101010111111111211222211112211212122112222211112221211221211111121212122122122112222111111111111111111", "positions_angstrom": [[5.554, 1.892, 6.341], [6.562, 4.452, 5.833], [10.26, 9.547, 7.779], [0.335, 1.472, 8.897], [4.855, 10.169, 7.706], [3.696, 0.195, 5.365], [9.246, 4.24, 12.085], [0.95, 10.071, 5.452], [8.91, 7.065, 12.596], [6.982, 8.707, 7.807], [5.445, 3.518, 6.635], [3.264, 8.391, 13.468], [5.348, 1.545, 10.349], [2.313, 3.588, 6.269], [0.058, 5.784, 8.044], [3.394, 7.517, 9.643], [3.717, 6.169, 10.674], [0.138, 5.9, 6.43], [1.889, 1.726, 8.501], [4.149, 8.675, 12.187], [4.656, 7.613, 8.611], [2.014, 7.284, 8.89], [1.696, 8.276, 13.973], [7.754, 3.667, 9.964], [2.177, 0.62, 5.825], [10.296, 10.442, 9.107], [7.057, 2.753, 12.531], [0.922, 7.95, 12.561], [9.158, 1.724, 11.421], [8.821, 9.131, 5.748], [3.919, 3.954, 6.178], [5.776, 3.847, 8.225], [0.394, 7.495, 6.08], [2.238, 0.575, 7.434], [6.264, 9.827, 5.565], [5.739, 0.166, 11.104], [7.304, 8.705, 6.193], [3.952, 2.282, 10.636], [0.677, 6.447, 9.374], [3.485, 3.542, 14.514], [8.744, 10.455, 9.593], [6.257, 5.784, 10.116], [3.311, 8.644, 10.767], [2.695, 4.826, 10.873], [7.601, 5.665, 6.275], [6.919, 4.729, 9.029], [8.64, 0.194, 11.184], [4.673, 10.201, 12.213], [7.612, 5.646, 7.898], [1.324, 5.187, 10.163], [9.173, 5.46, 5.829], [1.615, 7.063, 15.006], [2.057, 3.175, 7.816], [10.387, 9.056, 6.236], [0.807, 9.911, 10.264], [5.102, 0.3, 6.221], [5.371, 6.062, 11.433], [5.566, 8.991, 8.571], [2.335, 4.416, 12.357], [9.974, 7.953, 11.832], [8.269, 3.162, 11.479], [7.103, 7.134, 5.738], [5.366, 7.583, 12.004], [1.957, 2.213, 5.403], [2.717, 3.065, 13.217], [1.336, 4.87, 5.919], [5.861, 9.478, 10.033], [8.098, 6.478, 15.22], [3.716, 3.803, 10.151], [10.202, 7.335, 10.293], [2.795, 1.498, 9.818], [7.167, 0.195, 11.771], [1.151, 2.807, 18.139], [6.584, 9.975, 14.292], [8.603, 6.88, 19.593], [1.086, 7.077, 21.9], [0.14, 4.949, 14.825], [8.065, 0.664, 16.147], [8.086, 5.711, 23.376], [9.836, 4.412, 23.005], [4.589, 1.828, 21.903], [4.589, 5.708, 23.372], [9.486, 4.954, 19.429], [7.69, 1.559, 19.733], [6.284, 3.109, 19.178], [9.896, 8.313, 19.096], [6.334, 9.661, 23.002], [6.339, 4.415, 23.003], [6.09, 0.969, 17.924], [6.374, -0.178, 19.507], [6.335, 8.188, 21.61], [7.733, 4.266, 19.801], [1.085, 1.826, 21.904], [4.443, 4.198, 18.589], [1.085, 8.517, 23.425], [8.084, 0.459, 23.379], [3.893, 8.243, 18.059], [8.833, 1.076, 18.02], [9.834, 9.662, 23.003], [2.837, 2.938, 21.618], [9.836, 2.938, 21.617], [8.083, 8.518, 23.422], [4.59, 3.268, 23.429], [9.516, 5.326, 17.383], [4.305, 6.951, 19.631], [2.473, 9.653, 17.87], [0.257, 1.412, 16.603], [4.583, 0.459, 23.375], [9.836, 8.188, 21.613], [2.836, 8.189, 21.613], [3.028, 1.901, 17.613], [8.086, 7.076, 21.898], [2.989, 5.466, 19.264], [2.636, 6.638, 17.621], [4.585, 7.076, 21.898], [2.837, 4.412, 23.005], [1.457, 1.666, 19.741], [1.087, 5.707, 23.373], [1.131, 4.492, 19.324], [7.53, 4.874, 16.382], [9.7, 2.836, 18.523], [4.729, 1.734, 19.857], [0.865, 6.07, 16.532], [1.448, 2.06, 13.355], [8.087, 3.269, 23.429], [4.499, 9.574, 19.473], [9.834, 5.659, 21.417], [5.34, 1.986, 15.311], [8.086, 1.826, 21.905], [5.563, 4.759, 15.838], [1.086, 3.266, 23.432], [2.829, 0.41, 21.418], [7.864, 3.941, 14.719], [2.836, 5.661, 21.418], [9.832, 0.41, 21.42], [3.117, 0.652, 19.224], [4.586, 8.516, 23.426], [6.333, 0.41, 21.418], [5.962, 0.269, 16.058], [5.151, 9.006, 16.755], [1.083, 0.458, 23.377], [6.338, 5.66, 21.415], [6.339, 2.939, 21.616], [2.835, 9.664, 23.003], [-0.194, 10.273, 18.39], [5.338, 4.969, 12.54], [7.401, 8.235, 14.679], [3.934, 3.483, 16.579], [1.172, 0.632, 11.896], [9.075, 5.391, 13.672], [3.766, 2.26, 12.233], [9.407, 9.511, 11.966], [0.85, 9.825, 16.673], [1.186, 9.626, 14.671], [5.695, 3.682, 14.116], [0.953, 7.244, 19.794], [7.184, 3.254, 17.455], [1.998, 4.246, 16.851], [7.894, 1.507, 14.132], [0.07, 7.932, 17.201], [7.996, 9.521, 18.826], [0.112, 2.951, 15.27]]}, "run_times": ["melt and quench of 2 cells with the learned potential PET-MAD, 64 runs (162 atoms): 2,800 to 8,957 s each on 4 vCPUs (AMD EPYC, Intel Xeon).", "r²SCAN relaxation, 122 runs (162 atoms): 133 to 1,452 s each on 16 vCPUs (AMD EPYC, Intel Xeon).", "HSE06 single point, 2 runs (162 atoms): 422 to 810 s each on 16 vCPUs (AMD EPYC, Intel Xeon)."]}